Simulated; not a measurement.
{"property": "capture of carriers at a defect's level", "host": "β-Ga₂O₃", "formula": "Ga2O3", "space_group": "C2/m", "defect": "C on a site of O next to an interstitial H", "symbol": "C_O–H_i", "level": "(+1/0)", "lies_on": "site 1 of O's 3 kinds (3 Ga at a mean 1.91 Å in the crystal)", "series": ["Capture at the levels of C_O–H_i in β-Ga₂O₃", "Capture at the (+1/0) level of C_O in β-Ga₂O₃, alone and with a neighbouring defect", "Capture at the (+1/0) level of H_i in β-Ga₂O₃, alone and with a neighbouring defect"], "method": "Every value is calculated by DFT, and not measured, in our plane-wave PAW DFT code. Each is under its method's name: the screened hybrid HSE06; DD-r²SCAN, which is r²SCAN with a share of 1/ε∞ = 0.265 of unscreened exact exchange; the middle-range hybrid HISS; or plain r²SCAN, whose gap is too narrow. The cell has 170 sites, on r²SCAN's lattice, with one mean-value k-point and smooth cutoffs centred on 510 eV (HSE06 and HISS) and 540 eV (DD-r²SCAN and r²SCAN). Each charge's start came from a search of many sites, shapes and spins in r²SCAN and HSE06, on an earlier build. HSE06 relaxed those starts. To find two states that a downhill path joins, one charge's structure is then given the other charge and relaxed. Each method relaxed both states at those spins, and followed each along the line through the minima, with closed shells kept unpolarised. Lower electronic states were searched for at both minima's structures, and not at the other points. The points take a looser SCF tolerance than the default, which moved a test's energy by under 0.2 meV. Where the carrier leaves its orbital on the defect, the difference of the two curves is extended as a straight line. Levels have Kumagai and Oba's correction (Phys. Rev. B 89, 195205), and count from that method's own band edges. The ions beyond the cell are added, as a second vibration that a point charge displaces, to the relaxation energies, Huang–Rhys factors, light, barriers and cross-sections. Cross-sections follow Alkauskas, Yan and Van de Walle (Phys. Rev. B 90, 075202), on each method's anharmonic curves. All take HSE06's electron–phonon coupling with the bands within 26 meV of the edge, uncorrected for the cell's charge, and a point charge's Sommerfeld factor at HSE06's harmonic mean mass. That analysis is by our own code. There is no spin–orbit coupling, dispersion term, vibrational entropy or narrowing of the gap by vibrations.", "lab_check": {"result": "This kind missed most of the marks that were set before it was compared with measurements. Only its levels passed. The figures are HSE06's, mostly for Si, Ge and GaN, and no gate oxide or silicon nitride was checked.", "levels": "Passed in HSE06 and DD-r²SCAN, and missed in the other two. 55 of 57 were found, and missed by 0.13 eV on average (10% of the gap), and by up to 0.67. DD-r²SCAN's missed by 0.13, HISS's by 0.18 and r²SCAN's by 0.28. Differences within a host missed by 0.14 eV, which is 90% of their mean size, though those over 0.2 eV had the right sign in 93% of pairs. The only three in oxides (Ga₂O₃ and ZnO) were all about 0.4 eV too shallow (34 to 71% of their depth). HSE06's gaps of GaN and AlN are 8% too narrow, and the other hybrids' 5 to 16% too wide. Oxides' gaps may be further off.", "relaxation_energies": "Missed. 20 were too large by 0.17 eV on average (53% of the measured mean), as an offset and not a factor, and the other hybrids' were larger still. In GaN about 0.07 eV of that comes from how the measured ones are defined. Changes within a host were good to 28%, and those over 0.1 eV had the right sign in 96% of pairs. Ten phonon energies were 37% too low, largely as they leave out the ions beyond the cell.", "light": "Missed. All 16 energies were too low, by 0.45 eV on average (17%; DD-r²SCAN's missed by 12% and HISS's by 11%) and by up to 1.3 in ZnO, though changes over 0.2 eV within a host all had the right sign. Ten widths in GaN were within 11% on average, but their order was unreliable.", "cross_sections": "Missed badly. 30 of 44 got a value. The 16 that release under three times their relaxation energy were off by a median factor of 10, and by up to 10⁵. The other 14 were off by a median factor of about 6,000, and by up to 10¹⁰ or more, nearly all too low, as were all 7 at attractive centres.", "barriers": "Missed. The cross-sections' own had a value for only 11, which missed by 0.02 eV on average, or as much as their size. Of the 16 classical barriers on the curves, 8 were under 0.1 eV, and the rest were 0.12 to 2.3 eV. So a high barrier or a small cross-section here doesn't show that the real capture is slow."}, "known_error": "A random sample, of 69 levels of 25 defects, was repeated in HSE06 in a cell about twice as large, at one k-point. In gaps over 2 eV the levels moved by 0.3% of the gap on average, the relaxation energies by 1.5% of their mean and the barriers by 5% of theirs. In narrower gaps those were 1.3%, 7% and 27%, the last mostly in a few cases. Cross-sections typically moved under twofold, but at worst by over 10⁵ (in Ge). By the later, fuller set of those repeats, about one in nine distances between the minima, and one in seven Huang–Rhys factors, moved by 10% or more. Searching 26 crossings in all coordinates changed their barriers by about 20% of their mean, and lowered 5 by over 0.1 eV. In a small cell, VASP's HSE06 repeated 172 sums of the two relaxation energies to 0.3% of their mean in the wider gaps, and to 0.5% in the narrower. In one more it ended in another electronic state, and was 55% higher. A barrier that rests on an extended curve is rough. Searching 61 defects again, with three times the random moves, found a lower state at 7 of their 183 stable charges (4%).", "definitions": "Q is the mass-weighted distance along the straight line from the higher charge's minimum (x = 0) to the lower's (x = 1). A charge's relaxation energy is its energy at the other's structure above its own minimum. Its phonon energy is from the cell's curvature along Q about that minimum, and its Huang–Rhys factor counts the phonons in its relaxation. A barrier on the curves is the least classical energy at which the two states meet, with the carrier at its band's edge. Tunnelling or a crossing off the line can make a real activation energy far lower, and a repulsive centre's field adds to it. Marcus's is (released − λ)²/4λ, for the mean relaxation energy λ, where the two are within twofold. A capture is inverted if it releases more than the final charge's relaxation energy. Light's energies are vertical ones, between the level and that band's edge. They're given where they lie in the gap and both charges keep the carrier on the defect, and don't show that it glows. A width is at half height, for a Gaussian. It takes one vibration along the line for all those in the cell, and so is narrower than they would give wherever soft and stiff ones both take part. A cross-section is for direct capture by many phonons alone, into one final structure, and is the coefficient over √(3kT/m), with the density-of-states mass. It leaves out capture through excited or hydrogen-like states, other vibrations, Auger capture and light, so a real one can be far larger. The carrier is taken to be in its band, though many oxides trap holes by themselves. A host's atom between the sites, with an empty site beside it, has sometimes just swung aside by about 1 Å, with its bonds whole. A small v is a vacancy.", "notes_with_values_in_HSE06_unless_they_name_another_method": ["In this host HSE06 traps a hole with no defect, about 0.24 eV from its band's edge. So a defect binds one only by as much as its level is deeper than that.", "Some of these results are doubtful; see the notes after them."], "band_gap_eV": {"HSE06": 4.21, "DD-r²SCAN": 5.54, "HISS": 5.39, "r²SCAN": 3.02}, "level_above_valence_band_eV": {"HSE06": 2.75, "DD-r²SCAN": 3.22, "HISS": 3.35, "r²SCAN": 1.61}, "distance_between_the_minima_u½Å": {"HSE06": 6.42, "DD-r²SCAN": 6.56, "HISS": 6.69, "r²SCAN": 6.25}, "longest_move_of_an_atom_Å": {"HSE06": 0.83, "DD-r²SCAN": 0.85, "HISS": 0.86, "r²SCAN": 0.8}, "part_of_each_relaxation_energy_from_ions_beyond_the_cell_eV": 0.3, "states": [{"charge": 1, "net_spin_μB": 0, "structure_in_HSE06": "One C lies 0.84 Å from a 3-fold site of O, with 1 H at 1.09 Å, 1 O at 1.50 Å and 2 Ga at 1.94 to 2.02 Å. One H lies between the sites, with 1 C at 1.09 Å, 3 O at 2.07 to 2.26 Å and 3 Ga at 2.23 to 2.43 Å. Those two atoms are 1.09 Å apart. Of the host's other atoms, these have drawn apart: Ga–O from 1.94 to 2.89 Å.", "relaxation_energy_eV": {"HSE06": 2.57, "DD-r²SCAN": 2.59, "HISS": 2.84, "r²SCAN": 1.95}, "phonon_energy_meV": {"HSE06": 82, "DD-r²SCAN": 80, "HISS": 83, "r²SCAN": 77}, "Huang_Rhys_factor": {"HSE06": 31.0, "DD-r²SCAN": 32.0, "HISS": 34.0, "r²SCAN": 25.0}}, {"charge": 0, "net_spin_μB": 1, "structure_in_HSE06": "One C lies on a 3-fold site of O, with 1 H at 1.08 Å and 3 Ga at 1.91 to 2.09 Å. One H lies between the sites, with 1 C at 1.08 Å, 4 O at 2.22 to 2.60 Å and 5 Ga at 2.40 to 2.63 Å. Those two atoms are 1.08 Å apart.", "relaxation_is_a_rough_one_from_an_extended_curve_in": "HSE06, DD-r²SCAN, HISS and r²SCAN", "relaxation_energy_eV": {"HSE06": 3.59, "DD-r²SCAN": 4.15, "HISS": 4.21, "r²SCAN": 3.53}, "phonon_energy_meV": {"HSE06": 62, "DD-r²SCAN": 61, "HISS": 61, "r²SCAN": 61}, "Huang_Rhys_factor": {"HSE06": 57.0, "DD-r²SCAN": 67.0, "HISS": 68.0, "r²SCAN": 56.0}}], "electron_capture": {"reaction": "C_O–H_i(+1) + e⁻ → C_O–H_i(0)", "centre": "attractive", "energy_released_eV": {"HSE06": 1.46, "DD-r²SCAN": 2.32, "HISS": 2.04, "r²SCAN": 1.41}, "barrier_rests_on_an_extended_curve_in": "HSE06, DD-r²SCAN, HISS and r²SCAN", "barrier_on_the_curves_eV": {"r²SCAN": "0.7 to 1.2, by where the extension begins"}, "Marcus's_barrier_eV": {"HSE06": 0.21, "DD-r²SCAN": 0.08, "HISS": 0.16, "r²SCAN": 0.16}, "absorbed_light_that_frees_the_carrier_eV": {"HSE06": 4.03, "DD-r²SCAN": 4.91, "HISS": 4.87}, "doubts_on_the_cross_section": "An attractive centre often captures much faster through its hydrogen-like states.", "direct_multiphonon_cross_section_at_300_K_cm²": {"HSE06": "under 1e-24", "DD-r²SCAN": "under 1e-24", "HISS": "under 1e-24"}, "in_HSE06": {"coupling_eV_per_u½Å": 0.016, "coupling_taken_at": "C_O–H_i(0)", "Sommerfeld_factor_at_300_K": 7.7}}, "hole_capture": {"reaction": "C_O–H_i(0) + h⁺ → C_O–H_i(+1)", "centre": "neutral", "energy_released_eV": {"HSE06": 2.75, "DD-r²SCAN": 3.22, "HISS": 3.35, "r²SCAN": 1.61}, "barrier_on_the_curves_eV": {"HSE06": 0.02, "DD-r²SCAN": "not found, as the level stops moving"}, "Marcus's_barrier_eV": {"HSE06": 0.01, "DD-r²SCAN": 0.0, "HISS": 0.0, "r²SCAN": 0.12}, "emitted_light_eV": {"HSE06": 0.18, "DD-r²SCAN": 0.63, "HISS": 0.52}, "no_cross_section": "No usable electron–phonon coupling was obtained."}, "agreement_between_methods": {"the_level_lies": {"in the gap's upper half": "HSE06, DD-r²SCAN, HISS and r²SCAN"}, "the_lower_barrier_on_the_curves_is": {"the hole's": "HSE06 and HISS"}, "the_electron's_capture_is": {"not inverted": "HSE06, DD-r²SCAN, HISS and r²SCAN"}, "the_hole's_capture_is": {"inverted": "HSE06, DD-r²SCAN and HISS", "not inverted": "r²SCAN"}, "range_of_λ_among_the_hybrids_as_percent_of_its_mean": 13}, "atoms_in_HSE06": {"orbital_that_takes_the_carrier": "By Löwdin's projections at x = 0.43 and one k-point, which can make like atoms differ, it has 50% on C1 (mostly p), 17% on O1 (mostly p) and 9% on Ga3 (mostly p), and 2% on the half of the atoms that is furthest from the defect.", "bonds_and_near_distances_that_change_most_Å_from_+1_to_0": ["O1–C1 1.500 → 2.992", "Ga6–O1 2.886 → 1.936", "Ga3–C1 2.958 → 2.093", "Ga6–O7 1.919 → 2.076", "Ga2–O6 2.226 → 2.076", "O1–Ga5 2.101 → 1.952"], "columns": "atom | place at x = 0, in Å from the defect's middle | move to x = 1, in Å | moments at x = 0 and 1, in μB | Bader charges likewise", "nearest_atoms": ["C1 | -0.14 -0.49 -0.18 | -0.46 0.46 0.27 | 0.00 0.53 | -0.36 -0.95", "H1 | 0.14 0.49 0.18 | 0.34 -0.53 -0.19 | 0.00 0.03 | -0.07 -0.02", "Ga1 | -1.24 -0.12 -1.73 | -0.03 0.08 0.02 | 0.00 0.03 | 1.77 1.79", "Ga2 | -1.01 -1.63 1.24 | -0.11 0.07 0.18 | 0.00 0.08 | 1.88 1.94", "O2 | 0.79 1.52 2.04 | 0.02 -0.03 0.01 | 0.00 0.03 | -1.34 -1.34", "O3 | 1.70 1.57 -1.04 | 0.02 -0.09 -0.01 | 0.00 0.01 | -1.33 -1.34", "Ga4 | 2.16 1.54 0.74 | -0.01 -0.04 0.00 | 0.00 0.00 | 1.98 1.97", "O4 | -0.77 2.97 0.23 | 0.00 0.01 -0.05 | 0.00 0.04 | -1.33 -1.33", "O5 | -0.74 -3.22 0.15 | -0.04 0.16 0.04 | 0.00 0.04 | -1.34 -1.33", "O6 | -1.25 0.03 2.70 | -0.02 -0.07 0.12 | 0.00 0.01 | -1.34 -1.35", "Ga5 | 1.96 0.07 -2.22 | 0.07 -0.10 -0.01 | 0.00 0.00 | 2.04 2.05", "Ga6 | 2.04 -3.23 -2.40 | -0.02 0.15 0.19 | 0.00 0.00 | 2.02 2.05", "O7 | 2.18 -4.65 -3.68 | 0.00 0.05 0.07 | 0.00 0.00 | -1.35 -1.35"]}, "curves_in_HSE06": {"columns": "x | Q in u½Å | the cell's energy in eV above its own minimum, of C_O–H_i(+1) | of C_O–H_i(0). Brackets mark a point that the curve leaves out, as one charge's electrons are changing their state there or before it, and a dash one that wasn't obtained.", "points": ["-0.24 | -1.56 | 2.663 | (4.473)", "-0.19 | -1.22 | 1.448 | (3.262)", "-0.13 | -0.85 | 0.631 | (2.448)", "-0.08 | -0.52 | 0.213 | (2.031)", "0.00 | 0.00 | 0.000 | (1.816)", "0.14 | 0.92 | 0.484 | (2.263)", "0.29 | 1.83 | 1.568 | 2.833", "0.43 | 2.75 | 2.635 | 2.801", "0.57 | 3.67 | 3.079 | 2.271", "0.71 | 4.59 | 2.823 | 1.289", "0.86 | 5.50 | 2.371 | 0.369", "1.00 | 6.42 | 2.273 | 0.000", "1.09 | 7.00 | 2.544 | 0.161", "1.17 | 7.53 | 3.070 | 0.609", "1.26 | 8.09 | 3.945 | 1.415", "1.35 | 8.65 | 5.218 | 2.626"]}, "host_crystal": {"primitive_cell_Å": ["0.0000 3.0398 0.0000", "-1.3888 0.0000 5.6410", "6.1283 -1.5199 0.0022"], "supercell_matrix": [[-2, -2, -1], [-4, 1, 0], [1, -1, -2]], "nearest_image_Å": 12.6, "means_over_directions_in_r²SCAN": {"optical_permittivity": 3.78, "static_permittivity": 11.0, "mean_longitudinal_optical_phonon_meV": 80}, "masses_of_one_band_and_valley_in_HSE06": {"electron": {"density_of_states": 0.27, "harmonic_mean": 0.27}, "hole": {"density_of_states": 3.7, "harmonic_mean": 3.6}}}, "notes_on_the_results": {"notes_with_values_in_HSE06_unless_they_name_another_method": ["This C_O–H_i(+1) lies 0.04 eV above the lowest that was found at that charge, which lies on site 3 of O's 3 kinds (3 Ga at a mean 1.87 Å in the crystal). The level between the two charges' lowest states, which needs a change of site, is at 2.79 eV from the valence band's edge.", "At the other charge's structure C_O–H_i(+1) has a lower electronic state than the one whose values are given: by 0.24 eV in HSE06 (net spin 2 μB), 0.41 eV in DD-r²SCAN (net spin 2 μB), 0.35 eV in HISS (net spin 2 μB) and 0.21 eV in r²SCAN (net spin 2 μB).", "C_O–H_i(0) is never the lowest charge (a negative U), by at least 0.17 eV: +1 and -1 are equal at 2.62 eV from the valence band's edge, though their lowest states and its own aren't all on one kind of site.", "When the lowest C_O–H_i(+1) was given an electron, a carrier stayed spread over the cell as it relaxed.", "In HSE06, DD-r²SCAN, HISS and r²SCAN a curve has a hump between the minima, so the straight line is a poor path, and its barriers, phonon energies and cross-sections may be far off.", "In DD-r²SCAN the level stops moving along the line before it reaches the valence band. An excited state, which an extended curve may follow, or other motions could still take it there, so this doesn't show that holes are captured slowly."]}, "run_times": ["HSE06 relaxation and search for lower electronic states in our DFT code, 4 runs (171 atoms): 21 to 28 s each on one H100.", "HSE06 in our DFT code: both charges' relaxations, the points of both curves, and the searches for lower electronic states (171 atoms): 263 s on one H100.", "HSE06 relaxation of the perfect supercell, and band edges in the primitive cell, in our DFT code (170 atoms): 19 s on one H200.", "HSE06 electron–phonon couplings with the band edges in our DFT code (171 atoms): 111 s on one H100.", "DD-r²SCAN in our DFT code: both charges' relaxations, the points of both curves, and the searches for lower electronic states (171 atoms): 357 s on one H100.", "DD-r²SCAN relaxation of the perfect supercell, and band edges in the primitive cell, in our DFT code (170 atoms): 17 s on one H200.", "HISS in our DFT code: both charges' relaxations, the points of both curves, and the searches for lower electronic states (171 atoms): 424 s on one H100.", "HISS relaxation of the perfect supercell, and band edges in the primitive cell, in our DFT code (170 atoms): 51 s on one H200.", "r²SCAN in our DFT code: both charges' relaxations, the points of both curves, and the searches for lower electronic states (171 atoms): 1,170 s on 32 vCPUs (Intel Xeon 6975P-C).", "r²SCAN relaxation of the perfect supercell, and band edges in the primitive cell, in our DFT code (170 atoms): 20 s on 32 vCPUs (AMD EPYC)."]}